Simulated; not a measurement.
{"formula": "BaMnIrO6", "space_group": "P312", "property": "dielectric response", "method": {"name": "r²SCAN+U (U = 1.7 eV on Mn) finite displacements for the vibrations and the Born charges, by forces and Berry phases, and HSE06 perturbation theory for the electronic permittivity, at 0 K, in its magnetic order", "program": "dft", "known_error": "In our tests of this method on magnetic insulators in which HSE06 gave a value, most of them with a U, the electronic permittivity was typically 5% from the measured one (12 crystals, whose mean errors reached 10%), and the static one typically 7% (15, many measured at room temperature, whose mean errors reached 21%), but no tested crystal had a moment on a 4d or 5d metal."}, "notes": ["Perturbation theory here doesn't take r²SCAN with spin, so the electronic permittivity is HSE06's, on the same structure.", "The indices and the reflectance, at normal incidence, hold well below the gap and above the vibrations, and the polarisability is by Clausius and Mossotti's relation. A single permittivity is a mean over directions, and the single index and the reflectance follow from the mean electronic permittivity. The principal indices are listed lowest first, and the birefringence is their spread.", "Tensors have x along a and y in the plane of a and b, and a Born tensor is that of the atom at its site's listed position, with a row for each direction of the field.", "The listed frequencies are harmonic, at Γ and transverse, with each degenerate set given once. Stability away from Γ wasn't calculated.", "The static permittivity is for a cell that keeps its shape, so it leaves out any part from a piezoelectric strain.", "The values leave out spin–orbit coupling.", "The remaining notes are on the crystal's structure and ground state.", "The magnetic orders were compared without spin–orbit coupling, which is strong on Ir, and can change which is lowest.", "r²SCAN+U can choose the wrong magnetic order, or give one to a crystal that really has none."], "caution": "Some of these results are doubtful; see the notes after them.", "structure": {"cell": {"a": 5.111, "c": 5.752}, "sites": [["Ba", "1a", 0, 0, 0], ["Mn", "1d", "1/3", "2/3", 0.5], ["Ir", "1f", "2/3", "1/3", 0.5], ["O", "6l", 0.0043, 0.384, 0.6838]], "relaxed_in": "r²SCAN+U (U = 1.7 eV on Mn)", "starting_structure": "a calculated one from the Alexandria database"}, "values": {"static_permittivity": 15.3, "electronic_permittivity": 5.74, "ionic_permittivity": 9.52, "refractive_index": 2.4, "principal_refractive_indices": [1.91, 2.604, 2.604], "birefringence": 0.694, "reflectance_below_the_gap": 0.169, "electronic_polarisability_Å3_per_formula_unit": 19.0, "static_permittivity_tensor": [[17.7, 0, 0], [0, 17.7, 0], [0, 0, 10.4]], "electronic_permittivity_tensor": [[6.78, 0, 0], [0, 6.78, 0], [0, 0, 3.65]], "born_charges_e": [{"site": "Ba", "mean": 3.1, "tensor": [[2.5, 0, 0], [0, 2.5, 0], [0, 0, 4.29]]}, {"site": "Mn", "mean": 4.52, "tensor": [[6.16, 0, 0], [0, 6.16, 0], [0, 0, 1.24]]}, {"site": "Ir", "mean": 5.7, "tensor": [[7.05, 0, 0], [0, 7.05, 0], [0, 0, 3.01]]}, {"site": "O", "mean": -2.22, "tensor": [[-3.23, -0.88, -0.56], [-1.41, -2.01, 0.31], [-0.49, 0.38, -1.42]]}], "infrared_active_frequencies_cm-1": [88, 111, 182, 218, 258, 305, 348, 462, 492, 496, 581, 603, 626], "permittivity_that_each_adds": [2.05, 1.79, 0.03, 0.07, 0.1, 0.55, 0.27, 3.89, 0.16, 0.05, 0.07, 0.27, 0.23], "other_optical_frequencies_cm-1": [309, 605, 715], "highest_polar_longitudinal_frequency_cm-1": 699}, "ground_state": {"method": "r²SCAN+U", "program": "dft", "energy_above_hull_meV_per_atom": 0, "magnetic_order": "antiferromagnetic"}, "notes_on_the_results": {"notes": ["Of the 9.52 that the ions add to the mean permittivity, 3.89 comes from the vibration at 462 cm⁻¹ (kinetic energy 79% O and 18% Mn), 2.05 from that at 88 cm⁻¹ (71% Ba and 16% Ir) and 1.79 from that at 111 cm⁻¹ (63% Ba and 24% O). The polar vibrations' mean frequency, weighted by what each adds and taken over inverse squares, is 147 cm⁻¹.", "The lowest optical vibration's kinetic energy is 71% Ba and 16% Ir, and the highest one's 100% O.", "Where the gap without exact exchange is narrow or closed, as it is here, HSE06's electronic permittivity can be far off.", "For comparison, the crystal was relaxed again and calculated wholly in PBEsol, with a U of 2.5 eV on Ir and 3.9 eV on Mn. Its volume there is 1.2% smaller. Its gap on the k-mesh is then 0.44 eV. That gives a mean electronic permittivity of 7.26 and a static one of 16.3, with the lowest vibration at 88 cm⁻¹. That relaxation, and any run in PBEsol with phonons or Berry phases, count in this record's times, but not in its values.", "The remaining notes are on the crystal's structure and ground state.", "The crystal has moments on Ir, which has no U, and in our tests on such compounds the gap in r²SCAN+U was typically a third of HSE06's."]}, "run_times": {"this_property": ["r²SCAN+U finite-difference Γ-point phonons with their ground state (18 atoms, 256 k-points, spin-polarised): 12 min on 16 vCPUs (Intel Xeon).", "r²SCAN+U single point with Berry-phase polarisation, 10 runs (18 atoms, 256 k-points, spin-polarised): 13 to 61 s each on 16 vCPUs (AMD EPYC), summing to 8.1 min.", "HSE06 single point (18 atoms, 48 k-points, spin-polarised): 39 s on 16 vCPUs (AMD EPYC).", "HSE06 DFPT permittivity and Born charges with their ground state (18 atoms, 48 k-points, further k-points of its own for the field's response, spin-polarised): 3.7 min on 32 vCPUs (AMD EPYC).", "PBEsol+U single point, 12 runs (18 atoms, spin-polarised): from 9 s (32 k-points, light settings) to 38 s (48 k-points) on 4 vCPUs (AMD EPYC), summing to 3.7 min.", "PBEsol+U single point (18 atoms, 256 k-points, spin-polarised): 14 s on 16 vCPUs (AMD EPYC).", "PBEsol+U search for the lowest filling of the orbitals, 2 runs (18 atoms, 12 k-points, spin-polarised, light settings): 7 to 10 s each on 4 vCPUs (AMD EPYC).", "PBEsol+U relaxation (18 atoms, 75 k-points, spin-polarised, 5 steps): 12 s on 16 vCPUs (AMD EPYC).", "PBEsol+U single point with band energies, 3 runs (18 atoms, 256 k-points, spin-polarised): from 14 s (bands at 16 k-points) to 28 s (bands at 87 k-points) on 16 vCPUs (AMD EPYC), summing to 63 s.", "PBEsol+U DFPT Γ-point phonons, permittivity and Born charges with their ground state (18 atoms, 256 k-points, further k-points of its own for the field's response, spin-polarised): 2.5 min on 16 vCPUs (AMD EPYC).", "Together these used 8.8 vCPU-hours."]}}